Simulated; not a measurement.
{"formula": "CsErCdTe3", "space_group": "Cmcm", "property": "point defect", "of": {"defect": "Zr on Er's site"}, "method": {"name": "HSE06 supercell at one k-point, with the atoms held where r²SCAN+rVV10 left them after a search in PBEsol, and corrected for its size", "program": "VASP 6.6.1, with our DFT code for the band gap and the permittivities, and pydefect 0.10.1 for the correction"}, "notes": ["Charges from +1 to −1 were calculated, in a supercell of 48 atoms whose images lie 10.7 Å apart. There, at one mean-value k-point, away from Γ, VASP relaxed eleven defect structures with PBEsol, and then, with r²SCAN+rVV10, the best at each charge that the defect held. A relaxation stops, often at its first step in the second functional, once it is predicted to gain under 4 meV more in the first or 8 meV in the second, and that gain is counted. One that runs out of steps may have up to 50 meV left. The size correction (after Kumagai and Oba) uses a static permittivity of 7.3 to 14.3 by axis.", "Where Zr has a partly filled d or f shell, its levels are less sure, since its structures and spins come from semilocal functionals, and a hybrid too can misplace such a shell.", "Each charge's spin was chosen at a k-point that splits degenerate levels, and in PBEsol unless another came close there, so a higher one may be the true one. Only the nearest neighbours are listed, so longer bonds may be left out.", "The remaining notes are on the crystal's structure and ground state.", "Er is calculated as trivalent, with its 4f electrons held in the core, so their moment and levels are left out. Its PAW file is pslibrary's, regenerated with an added f projector that was set by agreement with VASP.", "The gap in r²SCAN+rVV10 is typically 20 to 30% too narrow, by our tests.", "With spin–orbit coupling a gap in r²SCAN+rVV10 is usually too narrow, so it needn't be nearer the real one than the gap without.", "The ground state's values with spin–orbit coupling are our DFT code's without it, plus the changes that VASP finds in r²SCAN, since our DFT code can't add it with our PAW files that hold 4f electrons in the core."], "caution": "The crystal's structure or ground state is in some doubt; see the notes after the results.", "structure": {"cell": {"a": 4.465, "b": 16.732, "c": 11.707}, "sites": [["Cs", "4c", 0, 0.2511, 0.25], ["Er", "4a", 0, 0, 0], ["Cd", "4c", 0, 0.5416, 0.25], ["Te", "4c", 0, 0.9362, 0.25], ["Te", "8f", 0, 0.3762, 0.5435]], "relaxed_in": "r²SCAN+rVV10", "starting_structure": "a measured one from the Crystallography Open Database"}, "values": {"host_band_gap_eV": 2.2, "stable_charges": [1, 0, -1], "transition_levels": [{"charges": "+1/0", "above_valence_band_eV": 1.13, "below_conduction_band_eV": 1.07}, {"charges": "0/-1", "above_valence_band_eV": 2.01, "below_conduction_band_eV": 0.18}]}, "ground_state": {"method": "r²SCAN+rVV10", "program": "our DFT code", "energy_above_hull_meV_per_atom": 0, "magnetic_order_without_4f_moments": "none"}, "notes_on_the_results": {"notes": ["VASP then ran HSE06 on three of the defect's structures and on the perfect cell, with the atoms held. Those are the states that were stable in r²SCAN or might become so, with any other spin that lay lowest in PBEsol but that neither of the two could hold, and the hybrid hasn't tested any other charge. The valence-band top is the perfect cell's highest level, moved by r²SCAN's step from its k-point to the true top, and the gap of 2.2 eV is HSE06's by our DFT code. These values leave out spin–orbit coupling, which narrows the ground state's gap by 0.26 eV. The 4f electrons of Er are held in the core, so any band edge, level or trapping that they would bring is left out.", "As the Fermi level rises through the gap, the defect's charge goes from +1 to 0, then −1. (+1/0) lies 1.13 eV above the valence-band top and 1.07 eV below the conduction-band bottom. (0/−1) lies 2.01 eV above the valence-band top and 0.18 eV below the conduction-band bottom.", "Counting from the valence-band top, the study from r²SCAN+rVV10's energies, in the same gap, has (+1/0) at 1.13 eV; (0/−1) at 1.91 eV.", "At a charge of +1, it has 6 Te at 2.96 to 3.03 Å and 4 Cd at 3.74 to 3.77 Å, where Er had 6 Te at 3.09 to 3.12 Å and 4 Cd at 3.75 Å. At a charge of 0, with one unpaired electron and 91% of the atoms' spin on one Zr, it has 6 Te at 3.04 to 3.08 Å and 4 Cd at 3.74 Å, where Er had 6 Te at 3.09 to 3.12 Å and 4 Cd at 3.75 Å. At a charge of −1, with two unpaired electrons and 83% of the atoms' spin on one Zr, it has 6 Te at 3.08 to 3.11 Å and 4 Cd at 3.70 to 3.73 Å, where Er had 6 Te at 3.09 to 3.12 Å and 4 Cd at 3.75 Å.", "The remaining notes are on the crystal's structure and ground state.", "The ground state's band edges weren't searched for again with spin–orbit coupling, so its gap with that may be too wide."], "on_the_method": {"known_error": "Twenty donors' levels were 0.13 eV from measured ones on average, but the eight deeper than 0.1 eV were 0.3 off and the worst 1.2."}}, "run_times": {"this_property": ["Our DFT code, r²SCAN single point, 2 runs (12 atoms): 7 s (24 k-points) and 13 s (120 k-points) on 4 vCPUs (AMD EPYC).", "Our DFT code, r²SCAN single point with band energies (12 atoms, 24 k-points, bands at 48 k-points): 9 s on 16 vCPUs (AMD EPYC).", "Our DFT code, r²SCAN single point with band energies, 2 runs (12 atoms): 7 s (24 k-points, bands at 8 k-points) and 11 s (81 k-points, bands at 4 k-points) on 4 vCPUs (AMD EPYC).", "Our DFT code, HSE06 single point with band energies (12 atoms, 24 k-points, bands at 1 k-point): 2.1 min on 16 vCPUs (Intel Xeon).", "Our DFT code, r²SCAN DFPT Γ-point phonons, permittivity and Born charges with their ground state (12 atoms, 48 k-points, 256-point k-mesh for the field's response in a reduced basis): 13 min on 16 vCPUs (Intel Xeon).", "pydefect, finite-size charge corrections, 13 runs: 2 to 3 s each on 4 vCPUs (AMD EPYC), summing to 35 s.", "Its runs, timed or not, include those on the perfect crystal, and the semilocal search for the defect's structures."]}}